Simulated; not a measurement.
{"formula": "Ba2LaIrO6", "space_group": "C2/m", "property": "magnetic ordering temperature, exchange couplings and magnons", "method": {"name": "r²SCAN linear response, with a classical Monte Carlo", "program": "The DFT code and UppASD 6.0.2"}, "notes": ["These values belong to the calculated collinear order, which may well not be the real one, and another order would have others.", "The spins are turned slightly, with all the electrons free to relax, and the energy is mapped on E = −Σ J e·e over pairs of unit vectors, so a positive J favours parallel spins.", "The Curie–Weiss temperature is much rougher than an ordering temperature, and can have the wrong sign where couplings compete.", "A coupling's neighbours are the number of such pairs that an atom of its first site has, on average.", "An element's sites are numbered as they come in the structure.", "The values leave out spin–orbit coupling.", "The remaining notes are on the crystal's structure and ground state.", "Without a U, r²SCAN can turn an insulating oxide or halide with moments into a metal.", "The magnetic orders were compared without spin–orbit coupling, which is strong on Ir, and can change which is lowest.", "r²SCAN can give a metal moments that are too large, or that the real one lacks, and can choose the wrong order."], "caution": "Some of these results are doubtful; see the notes after them.", "values": {"curie_temperature_K": 241, "mean_field_temperature_K": 310, "curie_weiss_temperature_K": 310, "model_keeps_the_order": true, "magnon_bandwidth_meV": 111, "spin_wave_stiffness_meV_Å2": 441, "exchange_stiffness_pJ_per_m": 2.2, "mean_spins_with_what_they_induce_μB": {"Ir": 2.0}, "chief_couplings": [{"pair": "Ir–Ir", "distance_Å": 6.04, "neighbours": 6, "J_meV": 7.5}, {"pair": "Ir–Ir", "distance_Å": 6.07, "neighbours": 4, "J_meV": 6.8}, {"pair": "Ir–Ir", "distance_Å": 6.11, "neighbours": 2, "J_meV": 6.2}, {"pair": "Ir–Ir", "distance_Å": 10.46, "neighbours": 14, "J_meV": -0.16}]}, "structure": {"cell": {"a": 10.47, "b": 6.033, "c": 6.108, "beta": 125.31}, "sites": [["Ba", "4i", 0.2475, 0, 0.745], ["La", "2a", 0, 0, 0], ["Ir", "2d", 0, 0.5, 0.5], ["O", "4i", 0.2732, 0, 0.2273], ["O", "8j", 0.0241, 0.2702, 0.2977]], "relaxed_in": "r²SCAN", "starting_structure": "a calculated one from the Materials Project"}, "ground_state": {"method": "r²SCAN", "program": "dft", "energy_above_hull_meV_per_atom": 0, "magnetic_order": "ferromagnetic"}, "notes_on_the_results": {"notes": ["An oxide or a halide without a gap is often a false metal, whose couplings can be far from the real crystal's.", "In this calculation it is a metal. The moments on O1 (0.14 μB) and O2 (0.13 μB) count as induced, and not as spins. Induced moments are by Hirshfeld's partitioning.", "All of one atom's couplings add up to: Ir +80.3 meV. The model fades them out between 12 and 24 Å, and each sum is of the faded ones, though the chief couplings are given whole.", "In the model this order is stable against every small turn, so no spiral, canting or other order lies lower.", "The magnons are from linear spin-wave theory without anisotropy. The higher magnons would be broadened by the electrons' spin flips.", "The response is on a k-mesh of 512 points, with a smearing of 0.1 eV.", "A metal's distant couplings converge slowly. In our test on 142 metals of up to 16 atoms, by the force theorem, a k-mesh 1.5 times as fine, with the couplings faded out by 36 Å, changed the mean-field temperature by a median 1%. It changed those stiffnesses and magnon speeds that we would give as values by a median 3%, and one in ten by over 14%, and it reversed the order's stability against small turns in 9 of the metals.", "The remaining notes are on the crystal's structure and ground state.", "By the formula's charges, its Ir has four 5d electrons, and in an octahedron spin–orbit coupling usually leaves such an ion with no moment (J = 0). So the real crystal may well have no moments on Ir, and no order of them. In our tests K₂OsBr₆ and Ba₂YIrO₆ kept their moments even with the coupling, though both are really non-magnetic (Warzanowski et al., doi:10.1103/PhysRevB.108.125120, 2023; and Hammerath et al., arXiv:1707.06027, 2017)."]}, "run_times": {"this_property": ["r²SCAN single point (10 atoms, 5×5×5 k-mesh, spin-polarised, light settings): 30 s on 4 vCPUs (Intel Xeon).", "r²SCAN single point with exchange couplings (10 atoms, 8×8×8 k-mesh, spin-polarised): 3.2 min on 8 vCPUs (Intel Xeon).", "UppASD, classical Heisenberg Monte Carlo temperature scan with the model's ground state and spin waves (1 spin and 184 couplings per cell, supercells of some thousands of spins): 2.4 min on 2 vCPUs (AMD EPYC).", "Together these used 32 vCPU-minutes."]}}